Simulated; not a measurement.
{"formula": "Mg5Ir2", "space_group": "P6_3/mmc", "property": "relaxed structure and formation energy", "method": {"name": "r²SCAN", "program": "our DFT code", "known_error": "On alloys and other crystals with few anions or none in our tests, it missed measured formation enthalpies by 0.05 eV per atom and volumes by 1.5% on average. Its competing phases and elements may have used any of our builds. Put on one zero, their energies agreed within 0.13 meV per atom in nine of ten, but about one magnetic run in fifty ended in another state."}, "notes": ["A learned potential took the relaxation's first steps, and DFT finished it. No distortion of lower symmetry was looked for, except any that an order of spins or orbitals brings, so the crystal may be unstable against one.", "The values with spin–orbit coupling rest on a further run, with no atom moved. All the others leave it out. In our tests on six compounds, our DFT code and VASP differed by 0.01 eV per atom on average in the coupling's effect on the formation energy.", "The hull is built from a list of measured and predicted phases of these elements, in the same method. Most of those were relaxed by a learned potential and then loosely by DFT, which in a few left the potential's cell as it was.", "In our tests the cohesive energies of 22 transition metals missed by 0.4 eV per atom on average, and a compound carries its elements' errors in proportion.", "The states at the Fermi level are averaged over about 0.1 eV.", "A label such as Mg1 counts that element's sites, in the structure's order.", "The formation energy is relative to hcp Mg and fcc Ir.", "Our list of phases has no other structure of this formula, so none was compared."], "structure": {"cell": {"a": 8.528, "c": 7.997}, "sites": [["Mg", "2a", 0, 0, 0], ["Mg", "6h", 0.5387, 0.0774, 0.25], ["Mg", "12k", 0.1902, 0.3804, 0.0646], ["Ir", "2c", "1/3", "2/3", 0.25], ["Ir", "6h", 0.8792, 0.7584, 0.25]], "relaxed_in": "r²SCAN", "before_relaxation": {"source": "a guess, made by putting other elements into another crystal's structure, and relaxing or resizing it with learned potentials", "space_group": "P6_3/mmc", "cell": {"a": 8.517, "c": 8.008}, "sites": [["Mg", "2a", 0, 0, 0], ["Mg", "6h", 0.5378, 0.0756, 0.25], ["Mg", "12k", 0.19, 0.38, 0.0647], ["Ir", "2c", "1/3", "2/3", 0.25], ["Ir", "6h", 0.879, 0.758, 0.25]]}}, "values": {"formation_energy_eV_per_atom": -0.349, "energy_above_hull_meV_per_atom": 8, "cohesive_energy_eV_per_atom": 3.61, "band_gap_eV": 0.0, "states_at_fermi_level_per_eV_per_atom": 0.38, "unenhanced_sommerfeld_coefficient_mJ_per_K2_per_mol_of_atoms": 0.9, "density_g_per_cm3": 6.67, "volume_Å3_per_atom": 17.99, "magnetic_order": "none", "formation_energy_with_spin_orbit_eV_per_atom": -0.331, "band_gap_with_spin_orbit_eV": 0.0, "states_at_fermi_level_with_spin_orbit_per_eV_per_atom": 0.36, "dimensions_of_bonding": 3, "is_polar": false, "nearest_neighbours_Å": {"Mg–Ir": 2.58}, "neighbours": {"Mg1": "6 Ir at 2.68 Å and 6 Mg at 2.86 Å [icosahedron]", "Mg2": "3 Ir (2 at 2.74 and 1 at 3.03 Å) and 10 Mg (4 at 3.07, 4 at 3.22 and 2 at 3.27 Å)", "Mg3": "4 Ir (1 at 2.58, 1 at 2.72 and 2 at 2.87 Å) and 8 Mg at 2.86 to 3.22 Å", "Ir1": "9 Mg (6 at 2.58 and 3 at 3.03 Å)", "Ir2": "10 Mg at 2.68 to 2.87 Å and 2 Ir at 3.09 Å [icosahedron]"}, "lowest_mixture_of_other_formulas": [{"formula": "Mg3Ir", "space_group": "P6_3cm", "share_of_atoms": 0.857, "formation_energy_eV_per_atom": -0.35, "structure_is_from": "the Materials Project"}, {"formula": "MgIr", "space_group": "Cmce", "share_of_atoms": 0.143, "formation_energy_eV_per_atom": -0.401, "structure_is_from": "the Materials Project"}], "energy_above_that_mixture_meV_per_atom": 8}, "notes_on_the_results": {"notes": ["The relaxed crystal is itself among the listed phases, one built by analogy with a form of Mg₅Rh₂.", "No lower state came from starting with parallel or opposed spins."]}, "run_times": {"relaxation_and_ground_state": ["The learned potential PET-MAD, first guess at the structure, which DFT may not use (28 atoms): 14 s on 4 vCPUs (AMD EPYC).", "Our DFT code, r²SCAN single point, 2 runs (28 atoms): 16 s (80 k-points, light settings) and 25 s (3×3×3 k-mesh, spin-polarised) on 4 vCPUs (Intel Xeon).", "Our DFT code, r²SCAN single point, 8 runs: from 13 s (28 atoms, 80 k-points, spin-polarised, light settings) to 92 s (56 atoms, 40 k-points, spin-polarised, light settings) on 16 vCPUs (Intel Xeon), summing to 5.4 min.", "Our DFT code, r²SCAN relaxation, 2 runs (28 atoms, 4 steps): 24 s (5×5×5 k-mesh) and 58 s (252 k-points) on 16 vCPUs (Intel Xeon).", "Our DFT code, r²SCAN single point with band energies (28 atoms, 5×5×5 k-mesh, bands at 68 k-points): 63 s on 16 vCPUs (Intel Xeon).", "Our DFT code, r²SCAN single point with density of states (28 atoms, 4×4×4 k-mesh, 8×8×8 k-mesh for the density of states): 15 s on 16 vCPUs (AMD EPYC).", "Our DFT code, r²SCAN+SOC single point with density of states (28 atoms, 4×4×4 k-mesh, 8×8×8 k-mesh for the density of states): 86 s on 16 vCPUs (Intel Xeon).", "Together these used 2.6 vCPU-hours."]}}